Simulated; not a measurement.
{"material": "amorphous SiO₂/largely crystalline HfO₂ with an oxide layer of 75% La and 25% Lu", "family": "dipole layers between amorphous silica and largely crystalline hafnia", "design": {"dopant": "Lu", "codopant": "La", "share": 75}, "added_cations_1e14_per_cm2": {"La": 5.44, "Lu": 1.81}, "method": "Learned potentials made this structure. NEP89 quenched the two films, and PET-MAD relaxed them, and then, with every mass set to 25 u, melted the middle of the stack at 5000 K, held it at 3200 K for 4.5 ps, cooled it to 1400 K in 9 ps and then to 100 K, and relaxed it. r²SCAN at 500 eV (PAW, Γ point, dipole correction) then relaxed it for up to 12 steps, towards 0.12 eV/Å. Atoms tagged 0 stayed where the potentials put them, and those tagged 2 moved as one body. The undoped stacks' and crystalline oxides' values were calculated beforehand in the DFT code, with the same PAW files. A threshold shift is the vacuum step of a blank, which is the same stack with a layer of HfO₂, less this stack's.", "check_against_measurements": "This method missed its check: for six elements, differences between mean shifts were 0.32 V off, where 0.25 was allowed and predicting no change gives 0.44. That supports a large change's direction, and not its size. The other quantities are unchecked. No measured shift was compared for Lu.", "limits": "There is no silicon channel, gate metal or fixed charge, and the layer was put at the interface by hand. The potentials have no explicit long-range electrostatics. PET-MAD's energies favour large dipoles more than r²SCAN's do, so it probably exaggerates differences between layers. The slab's free faces can set its gap. The melt's height is fixed by an assumed volume for each oxide, which the added thickness mostly repeats.", "note": "This is one small glass. Its step scatters from glass to glass by 0.6 to 1.2 V, depending on the layer, so only the mean of many is a prediction. A state's shares are as the DFT code divides it among the atoms, and another division would give other shares.", "zero_of_the_shifts": "The blank only adds HfO₂ to HfO₂, which should shift nothing, yet its vacuum step lies 0.26 ± 0.05 V from that of the stack with no layer, for an unknown cause. So the zero of these shifts is unsure by about that much, and those from the blank were mostly more negative than the measured ones.", "threshold_shift_of_all_cells_V": {"mean": -0.518, "standard_error": 0.065, "cells": 128, "mean_from_the_stack_with_no_layer": -0.254}, "r2SCAN": {"vacuum_step_hafnia_less_silica_eV": 0.198, "slab_gap_eV": 3.922, "highest_filled_state_shares": {"Si": 0.0, "O": 0.96, "Hf": 0.04, "La": 0.0, "Lu": 0.0}, "lowest_empty_state_shares": {"Si": 0.15, "O": 0.62, "Hf": 0.01, "La": 0.2, "Lu": 0.03}, "threshold_shift_V": -2.05, "largest_force_left_eV_per_angstrom": 0.096, "dopants": {"La": {"effective_coordination_number": 5.22, "oxygen_bond_angstrom": 2.44, "share_of_its_oxygens_on_Si": 0.56, "share_of_its_oxygens_on_Hf": 0.56}, "Lu": {"effective_coordination_number": 5.43, "oxygen_bond_angstrom": 2.216, "share_of_its_oxygens_on_Si": 0.64, "share_of_its_oxygens_on_Hf": 0.45}}, "Si_O_Si_bridges": 39, "oxygens_on_one_Si": 18, "O_O_bonds": 0}, "structure_from_the_learned_potentials": {"cell_angstrom": [10.5, 10.5, 29.0], "elements": "Si Si Si O O O O O Si O O O O O O O O O Si O Si O O O Si O O O O O Si O Si O O Si Si O Si Si Si O O O Si O O O Si O O Si O Si Si O O O O O O O O Si O O O Si Si O Si Si Hf O O Hf Hf O Hf O O O O O O Hf O Hf O Hf Hf O O Hf Hf O O O O Hf O O Hf O O O O Hf Hf Hf O Hf O O O O O Hf O O O O O Hf O Hf Hf O Hf O O O Hf O Hf O O O O O Hf O O O O La La La O O La O Lu O Lu O La O O O O O O La", "tags": "10100011001001011011010010101011010110001111011001101101000110010101100012212221222112122222121212221112112111221111212111212122111122222121112111111111111111111111", "positions_angstrom": [[4.964, 9.543, 10.475], [5.356, 6.507, 5.646], [5.52, 1.606, 8.969], [4.18, 5.397, 5.485], [1.628, 4.806, 5.413], [1.114, 8.47, 7.58], [5.018, 2.653, 10.095], [5.148, 3.262, 17.155], [8.049, 5.33, 5.857], [6.78, 2.412, 8.31], [4.558, 8.465, 16.502], [6.089, 2.103, 5.793], [2.906, 4.525, 7.709], [2.991, 2.769, 11.783], [0.042, 10.028, 5.781], [9.587, 8.983, 15.959], [5.139, 5.167, 15.15], [6.75, 5.894, 5.052], [2.772, 5.577, 8.938], [5.357, 9.441, 12.02], [1.043, 8.726, 5.987], [5.316, 8.162, 9.628], [2.514, 9.02, 5.428], [9.442, 9.755, 8.114], [1.051, 1.932, 9.092], [4.476, 9.098, 7.332], [3.349, 9.886, 10.329], [7.927, 3.803, 6.366], [1.036, 0.858, 10.307], [8.487, 1.21, 6.563], [7.892, 0.872, 12.839], [2.558, 2.509, 9.164], [0.017, 8.71, 8.737], [2.81, 2.261, 14.475], [3.513, 2.834, 5.772], [1.568, 9.926, 14.078], [10.09, 7.843, 14.833], [0.571, 7.324, 5.327], [4.574, 1.642, 6.145], [4.758, 7.742, 8.166], [3.499, 3.2, 10.344], [8.156, 10.282, 11.691], [5.8, 0.21, 9.697], [7.576, 5.762, 15.715], [0.358, 5.767, 5.766], [0.094, 3.102, 9.618], [0.863, 8.904, 10.121], [5.62, 6.753, 7.228], [9.351, 6.058, 8.292], [1.286, 5.545, 9.686], [9.096, 5.041, 9.52], [4.083, 9.208, 5.751], [3.659, 4.831, 10.091], [0.054, 4.604, 10.219], [9.804, 0.37, 6.985], [9.595, 7.439, 9.06], [4.896, 7.964, 5.026], [0.142, 5.61, 7.387], [4.504, 1.344, 7.75], [8.63, 7.311, 17.754], [10.24, 4.48, 11.772], [0.369, 1.413, 7.69], [4.37, 0.25, 5.327], [4.653, 4.718, 16.633], [9.456, 5.36, 5.031], [1.846, 10.17, 12.442], [3.315, 7.041, 8.332], [1.807, 10.022, 10.815], [6.51, 5.85, 14.502], [8.207, 6.273, 7.178], [3.06, 4.377, 6.085], [7.349, 2.369, 6.774], [1.944, 3.0, 16.027], [9.902, 5.204, 23.918], [6.405, 8.011, 23.973], [8.374, 0.099, 19.432], [1.155, 9.162, 23.542], [9.904, 10.454, 23.919], [8.152, 3.912, 23.546], [2.993, 10.005, 14.817], [1.154, 7.692, 22.151], [1.152, 5.168, 21.959], [2.902, 5.204, 23.913], [2.653, 1.734, 17.634], [10.216, 0.136, 18.117], [2.904, 1.328, 22.443], [3.01, 4.669, 16.446], [8.156, 9.161, 23.546], [6.4, 2.762, 23.974], [6.403, 1.325, 22.448], [1.153, 3.912, 23.541], [8.151, 2.441, 22.16], [5.189, 0.676, 15.784], [2.904, 6.578, 22.443], [7.649, 3.435, 20.008], [4.662, 10.418, 21.961], [8.033, 2.429, 15.833], [2.904, 8.014, 23.969], [4.659, 5.168, 21.961], [4.654, 3.912, 23.544], [5.081, 0.814, 18.36], [2.971, 6.502, 20.353], [4.646, 5.555, 19.777], [8.154, 7.691, 22.157], [5.672, 3.696, 19.838], [0.221, 2.367, 17.048], [8.153, 5.165, 21.963], [8.212, 7.069, 19.665], [1.238, 5.467, 19.777], [0.802, 1.789, 18.97], [4.656, 7.692, 22.155], [9.901, 1.326, 22.446], [4.91, 5.868, 17.756], [0.446, 3.731, 19.207], [9.431, 8.84, 19.622], [6.34, 6.524, 20.341], [8.153, 10.416, 21.964], [6.558, 1.678, 16.884], [6.403, 5.202, 23.92], [9.741, 1.427, 20.304], [6.241, 7.442, 14.26], [0.102, 6.621, 15.762], [1.152, 10.417, 21.959], [3.66, 10.132, 17.039], [9.907, 8.014, 23.969], [10.442, 8.484, 17.847], [4.657, 9.162, 23.544], [1.151, 2.441, 22.152], [5.211, 9.956, 19.945], [0.516, 3.792, 14.917], [1.778, 9.11, 17.067], [9.978, 6.368, 20.38], [6.405, 6.576, 22.447], [4.654, 2.443, 22.154], [9.903, 6.577, 22.445], [6.404, 10.452, 23.922], [2.905, 10.455, 23.912], [7.61, 10.388, 14.155], [2.902, 2.764, 23.967], [8.174, 4.986, 18.982], [4.038, 2.489, 19.085], [6.862, 8.981, 19.484], [9.904, 2.764, 23.971], [6.572, 1.081, 20.392], [3.098, 4.234, 19.26], [6.895, 8.336, 16.41], [4.526, 0.955, 13.564], [0.866, 2.617, 12.948], [9.041, 2.05, 12.833], [7.89, 2.245, 18.513], [2.551, 7.129, 16.209], [0.504, 0.557, 14.514], [9.487, 0.78, 16.076], [3.751, 9.278, 18.915], [7.384, 8.662, 12.791], [6.914, 5.108, 13.128], [9.276, 4.597, 16.684], [7.667, 10.484, 17.349], [2.744, 1.521, 20.214], [1.055, 8.386, 14.245], [6.56, 1.845, 12.609], [9.022, 7.693, 13.681], [1.072, 6.74, 18.221], [7.756, 3.697, 11.754]]}, "structure_after_r2SCAN": {"cell_angstrom": [10.5, 10.5, 29.0], "elements": "Si Si Si O O O O O Si O O O O O O O O O Si O Si O O O Si O O O O O Si O Si O O Si Si O Si Si Si O O O Si O O O Si O O Si O Si Si O O O O O O O O Si O O O Si Si O Si Si Hf O O Hf Hf O Hf O O O O O O Hf O Hf O Hf Hf O O Hf Hf O O O O Hf O O Hf O O O O Hf Hf Hf O Hf O O O O O Hf O O O O O Hf O Hf Hf O Hf O O O Hf O Hf O O O O O Hf O O O O La La La O O La O Lu O Lu O La O O O O O O La", "tags": "10100011001001011011010010101011010110001111011001101101000110010101100012212221222112122222121212221112112111221111212111212122111122222121112111111111111111111111", "positions_angstrom": [[4.977, 9.529, 10.434], [5.356, 6.507, 5.646], [5.524, 1.598, 8.965], [4.18, 5.397, 5.485], [1.628, 4.806, 5.413], [1.114, 8.47, 7.58], [5.02, 2.655, 10.071], [5.138, 3.122, 16.978], [8.049, 5.33, 5.857], [6.78, 2.412, 8.31], [4.52, 8.336, 16.391], [6.089, 2.103, 5.793], [2.906, 4.525, 7.709], [2.972, 2.773, 11.728], [0.042, 10.028, 5.781], [9.578, 8.855, 15.792], [5.108, 5.058, 14.99], [6.75, 5.894, 5.052], [2.77, 5.582, 8.935], [5.32, 9.401, 11.98], [1.043, 8.726, 5.987], [5.353, 8.145, 9.608], [2.514, 9.02, 5.428], [9.442, 9.755, 8.114], [1.072, 1.943, 9.073], [4.476, 9.098, 7.332], [3.372, 9.866, 10.208], [7.927, 3.803, 6.366], [1.075, 0.845, 10.257], [8.487, 1.21, 6.563], [7.916, 0.745, 12.645], [2.576, 2.521, 9.116], [0.017, 8.71, 8.737], [2.775, 2.153, 14.381], [3.513, 2.834, 5.772], [1.574, 9.843, 13.965], [10.1, 7.736, 14.666], [0.571, 7.324, 5.327], [4.574, 1.642, 6.145], [4.758, 7.742, 8.166], [3.503, 3.209, 10.31], [8.134, 10.126, 11.509], [5.822, 0.198, 9.67], [7.567, 5.623, 15.526], [0.358, 5.767, 5.766], [0.124, 3.112, 9.611], [0.872, 8.888, 10.109], [5.62, 6.753, 7.228], [9.351, 6.058, 8.292], [1.287, 5.558, 9.68], [9.101, 5.027, 9.5], [4.083, 9.208, 5.751], [3.671, 4.838, 10.07], [0.06, 4.611, 10.221], [9.804, 0.37, 6.985], [9.593, 7.438, 9.051], [4.896, 7.964, 5.026], [0.142, 5.61, 7.387], [4.504, 1.344, 7.75], [8.646, 7.124, 17.59], [10.233, 4.472, 11.759], [0.369, 1.413, 7.69], [4.37, 0.25, 5.327], [4.648, 4.587, 16.48], [9.456, 5.36, 5.031], [1.938, 10.143, 12.357], [3.315, 7.041, 8.332], [1.849, 10.008, 10.748], [6.475, 5.759, 14.351], [8.207, 6.273, 7.178], [3.06, 4.377, 6.085], [7.349, 2.369, 6.774], [1.936, 2.878, 15.94], [9.896, 5.037, 23.75], [6.4, 7.844, 23.805], [8.375, -0.068, 19.259], [1.15, 8.995, 23.374], [9.898, 10.287, 23.751], [8.147, 3.745, 23.379], [2.98, 9.914, 14.73], [1.148, 7.526, 21.984], [1.146, 5.001, 21.792], [2.897, 5.038, 23.746], [2.65, 1.572, 17.483], [10.209, -0.022, 17.968], [2.898, 1.162, 22.276], [3.006, 4.548, 16.308], [8.15, 8.994, 23.379], [6.395, 2.595, 23.806], [6.397, 1.158, 22.281], [1.147, 3.746, 23.374], [8.146, 2.274, 21.992], [5.21, 0.52, 15.642], [2.899, 6.412, 22.276], [7.664, 3.256, 19.856], [4.656, 10.251, 21.793], [8.006, 2.298, 15.664], [2.899, 7.848, 23.801], [4.653, 5.002, 21.794], [4.648, 3.745, 23.376], [5.078, 0.672, 18.212], [2.978, 6.339, 20.189], [4.657, 5.389, 19.622], [8.149, 7.524, 21.99], [5.684, 3.531, 19.675], [0.205, 2.208, 16.902], [8.147, 4.998, 21.796], [8.214, 6.896, 19.503], [1.247, 5.323, 19.612], [0.79, 1.628, 18.824], [4.65, 7.526, 21.988], [9.896, 1.159, 22.278], [4.936, 5.728, 17.599], [0.473, 3.583, 19.033], [9.422, 8.672, 19.451], [6.334, 6.374, 20.177], [8.147, 10.249, 21.796], [6.566, 1.551, 16.744], [6.397, 5.036, 23.753], [9.712, 1.294, 20.14], [6.212, 7.362, 14.159], [0.124, 6.531, 15.604], [1.146, 10.251, 21.792], [3.622, 10.013, 16.92], [9.901, 7.847, 23.802], [10.443, 8.322, 17.681], [4.652, 8.995, 23.376], [1.146, 2.274, 21.984], [5.215, 9.795, 19.785], [0.518, 3.703, 14.836], [1.774, 8.971, 16.923], [9.98, 6.206, 20.212], [6.399, 6.409, 22.28], [4.648, 2.276, 21.986], [9.897, 6.41, 22.277], [6.398, 10.285, 23.754], [2.899, 10.288, 23.744], [7.688, 10.303, 13.996], [2.896, 2.598, 23.8], [8.168, 4.816, 18.831], [4.04, 2.338, 18.944], [6.85, 8.81, 19.258], [9.898, 2.597, 23.803], [6.577, 0.914, 20.223], [3.114, 4.088, 19.074], [6.859, 8.199, 16.346], [4.535, 0.869, 13.492], [0.861, 2.561, 12.88], [9.072, 1.91, 12.596], [7.888, 2.095, 18.344], [2.574, 6.992, 16.051], [0.485, 0.458, 14.365], [9.462, 0.644, 15.919], [3.71, 9.177, 18.799], [7.385, 8.541, 12.699], [6.819, 5.083, 12.927], [9.268, 4.494, 16.557], [7.666, 10.342, 17.181], [2.713, 1.394, 20.051], [1.044, 8.308, 14.054], [6.587, 1.726, 12.44], [9.035, 7.546, 13.513], [1.082, 6.587, 18.055], [7.752, 3.618, 11.649]]}, "run_times": ["melt and quench of 2 cells with the learned potential PET-MAD, 64 runs (164 atoms): 2,238 to 6,788 s each on 4 vCPUs (AMD EPYC, Intel Xeon).", "r²SCAN relaxation, 128 runs (164 atoms): 142 to 1,430 s each on 16 vCPUs (AMD EPYC, Intel Xeon).", "HSE06 single point, 4 runs (164 atoms): 454 to 847 s each on 16 vCPUs (AMD EPYC, Intel Xeon)."]}